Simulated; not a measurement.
{"formula": "LiYbW2O8", "space_group": "P2/c", "property": "the electronic and static permittivities, Born charges and optical vibrations at Γ", "method": {"name": "the dielectric response, starting from the crystal as relaxed in B3LYP", "program": "our DFT code", "run_in": "B3LYP", "as_run": ["Our DFT code calculated the response to a field and the vibrations at Γ by perturbation theory in B3LYP, for the relaxed crystal, in its magnetic order and averaged over that order's domains. The force constants come from a coarser k-mesh than usual, on which soft polar vibrations come out too soft."], "by_quantity": ["birefringence: B3LYP, of the electrons alone, at long wavelengths; in size", "refractive index: B3LYP, of the electrons alone, at long wavelengths"], "in_general": "Perturbation theory gives the electronic permittivity and, except in most magnets, the Born charges. Where it can't take the ground state's functional, another stands in. Harmonic vibrations give the ions' part. Against measurements, r²SCAN's electronic permittivity was typically 5% off (HSE06's 2%), at worst 31% high or 66% low, and the top frequency 3%. Across 120 crystals, r²SCAN's static permittivity was typically 4% off below 20, and 21% above. Our DFT code gives the electrons' response and force constants. A repeat uses VASP. Our own scripts take slopes where runs give only forces or Berry phases, impose symmetry and sum rules, find the modes, and apply Gonze and Lee's formulas."}, "notes": ["Our DFT code calculated the response to a field and the vibrations at Γ by perturbation theory in B3LYP, for the relaxed crystal, in its magnetic order and averaged over that order's domains. The force constants come from a coarser k-mesh than usual, on which soft polar vibrations come out too soft."], "values": {"electronic_permittivity": 3.88, "static_permittivity": 14.9, "refractive_index": 1.969, "birefringence": 0.092, "lowest_optical_vibration_at_Γ_in_cm⁻¹": 59, "highest_vibration_at_Γ_without_the_longitudinal_shift_in_cm⁻¹": 922, "highest_vibration_at_Γ_with_the_longitudinal_shift_in_cm⁻¹": 935}, "structure": {"cell": {"a": 4.994, "b": 6.023, "c": 10.955, "beta": 115.31}, "sites": [["Li", "2e", 0, 0.2533, 0.25], ["Yb", "2f", 0.5, 0.8257, 0.25], ["W", "4g", 0.2651, 0.3238, 0.0161], ["O", "4g", 0.1596, 0.3943, 0.5981], ["O", "4g", 0.2288, 0.1324, 0.1322], ["O", "4g", 0.2816, 0.1476, 0.888], ["O", "4g", 0.3455, 0.4041, 0.3899]], "relaxed_in": "B3LYP", "starting_structure": "a calculated one from the Materials Project"}, "notes_on_the_results": {"notes": ["Electronic permittivity ε∞, with the ions held: 3.76 along b, and from 3.75 to 4.12 in the plane of a and c, with a mean of 3.88. Well below the gap and above the vibrations, the mean gives a refractive index of 1.969, and the birefringence is 0.092.", "Born charges in e, as means over directions, with their range over an element's sites: Li +1.33, Yb +4.52, W +5.62, O −2.39 to −1.96.", "Static permittivity, with the ions free and the cell held: 12.9 along b, and from 12.7 to 19.1 in the plane of a and c, with a mean of 14.9. Of the 11.0 that the ions add to the mean, 2.60 comes from the vibration at 205 cm⁻¹ (kinetic energy 68% Li and 29% O) and 1.14 from that at 246 cm⁻¹ (76% O and 16% Li). The lowest vibration that adds 0.1 or more is at 59 cm⁻¹ (64% W and 29% O), and adds 0.12. The polar vibrations' mean frequency, weighted by what each adds and taken over inverse squares, is 165 cm⁻¹.", "Optical vibrations at Γ, without the longitudinal shift, run from 59 to 922 cm⁻¹, and number 69. The lowest one's kinetic energy is 64% W and 29% O, and the highest one's 96% O. With the field that a long polar wave brings, the highest frequency in any direction is 935 cm⁻¹."]}, "run_times": {"this_calculation": ["Our DFT code, B3LYP DFPT Γ-point phonons with their ground state (48 atoms, 8 k-points, spin-polarised): 10 h on 32 vCPUs (AMD EPYC).", "Our DFT code, B3LYP single point (48 atoms, 16 k-points, spin-polarised): 4.3 h on 16 vCPUs (Intel Xeon).", "Our DFT code, B3LYP DFPT permittivity and Born charges with their ground state (48 atoms, 16 k-points, spin-polarised): 6.7 h on 32 vCPUs (Intel Xeon).", "Together these used 609 vCPU-hours."]}}